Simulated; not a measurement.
{"formula": "Zr2Pd9Sb", "space_group": "P4/mmm", "property": "optical response and colour of a metal", "method": {"name": "r²SCAN", "program": "dft", "known_error": "In our tests on 21 metals, its reflectance near 633 nm missed the measured one by 4 percentage points in the median, but by 19 to 28 in copper, TiN and AuAl₂, and in an earlier test by 38 in VN."}, "notes": ["The spectrum is that of independent particles, without local fields or spin–orbit coupling. The free electrons' damping isn't calculated, but taken as 0.1 eV. The transitions between bands are smeared by 0.1 eV, and their lifetimes, which would smooth peaks and dips, are left out.", "A reflectance is a flat surface's at normal incidence, and the colour is that of its mirror reflection in daylight. They and ε are means over polarisations. The film is free-standing and has that mean ε, and the sunlight is AM1.5G. The sphere is far smaller than the wavelength, and a value for a range is a mean over photon energy.", "The lowest plasmon is taken as the first energy at which ε₁ rises through zero with an ε₂ under 2, or under 5 if that zero is sharp."], "values": {"unscreened_plasma_energy_of_free_electrons_eV": 2.5, "least_unscreened_plasma_energy_over_polarisations_eV": 1.51, "polarisation_of_plasmon_and_onset": "across c", "lowest_plasmon_eV": null, "interband_onset_eV": null, "reflectance_percent": {"450 nm": 63, "550 nm": 62, "633 nm": 56, "650 nm": 56}, "permittivity_at_633_nm": {"ε1": 14, "ε2": 30}, "interband_ε2": {"0.5 eV": 25, "0.75 eV": 37, "1 eV": 29, "1.25 eV": 32, "1.5 eV": 34, "2 eV": 31, "3 eV": 16, "5 eV": 8.3}, "colour_CIELAB": {"L*": 82, "a*": -4, "b*": -1, "C*": 4}, "sunlight_absorbed_by_an_opaque_piece_percent": 42, "daylight_through_a_10_nm_film_percent": 11, "width_of_hyperbolic_range_eV": 0.0, "absorption_of_a_small_sphere_in_water_um2_per_um3": {"400 to 700 nm": 10, "700 to 1350 nm": 3.0}, "mean_interband_ε2_from_800_to_2500_nm": 32}, "structure": {"cell": {"a": 4.003, "c": 12.046}, "sites": [["Zr", "2g", 0, 0, 0.3338], ["Pd", "1c", 0.5, 0.5, 0], ["Pd", "2e", 0, 0.5, 0.5], ["Pd", "2h", 0.5, 0.5, 0.3352], ["Pd", "4i", 0, 0.5, 0.1715], ["Sb", "1a", 0, 0, 0]], "relaxed_in": "r²SCAN", "starting_structure": "a calculated one from the Alexandria database"}, "ground_state": {"method": "r²SCAN", "program": "dft", "energy_above_hull_meV_per_atom": 22, "magnetic_order": "none"}, "notes_on_the_results": {"notes": ["The free electrons' plasma energy is 2.50 eV (2.9 across c and 1.5 along c). The plasmon is given for light polarised across c, where the crystal conducts best. That polarisation's ε₁ first rises through zero at 0.37 eV, but with an ε₂ of 39 that is too damped to count as a plasmon. That polarisation has no plasmon up to 24 eV.", "Up to 8 eV, the mean ε₂ of the transitions between bands has local peaks of 37 at 0.8 eV and 38 at 2.2 eV. For light polarised across c, the ε₂ of the transitions between bands is already over 1 at 0.3 eV, the lowest energy that is looked at, so no onset is given.", "At 633 nm, depending on the polarisation, it reflects 57% across c and 54% along c, a contrast of 3 points.", "The absorption of a small sphere of it in water has no strong, clear peak between 0.5 and 5 eV, but rises to 64 μm² per μm³ by 5 eV. The sphere's plasmon needs ε₁ near −3.5 and a small ε₂.", "From 3.23 eV to 3.30 eV, ε₁ is negative for one polarisation and positive for another, and that is the widest of several such stretches. But to count as hyperbolic it has to be larger in size than ε₂ in both, and no such range is 0.05 eV wide. Within that stretch it comes nearest at 3.28 eV, where ε is 0.12 + 16i across c and −3.3 + 16i along c."]}, "run_times": {"this_property": ["r²SCAN single point with independent-particle optics (12 atoms, 324 k-points, 162-point k-mesh for the optics, 216 bands, k·p interpolation between the k-points): 3.2 min on 4 vCPUs (AMD EPYC)."]}}